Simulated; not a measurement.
{"formula": "AgIn2SbTe2", "space_group": "I-4m2", "property": "Seebeck coefficient against doping and temperature", "of": {"carriers": "holes"}, "method": {"name": "Boltzmann equation at a constant relaxation time, on r²SCAN's bands with spin–orbit coupling and without rVV10", "program": "The DFT code and BoltzTraP2 26.3.1", "known_error": "In our tests on six undoped semimetals at 300 K, it had the wrong sign in four, and missed the measured coefficients by 9 to 177 μV/K. In later tests with the DFT code on ScAs and WSi₂, whose bands overlap by over 1 eV, it had the right signs, and missed their small coefficients by up to 7 μV/K. In our tests on 18 doped crystals with gaps under 1 eV in r²SCAN, it missed 76 measured coefficients by 24 μV/K in the median, and nine in ten by under 100. Our checks add no k-points between the lines that a note describes, so a value can occasionally be off by several times what they show, above all where many bands cross near an edge, as in a supercell."}, "notes": ["The undoped values hang on the gap, and the coefficient above all on the assumption that electrons and holes have the same relaxation time.", "Each mass is that of one parabolic band with as many holes and the same conductivity or Seebeck coefficient. Those are of the holes alone, and count the undoped crystal's own among them.", "The values without an axis are for grains of all orientations side by side.", "While one sign of carrier conducts, the coefficient depends on how the relaxation time changes with energy, and not on its length. The second set of values has scattering in proportion to the density of states, which in doped crystals missed measurements by more, nearly always falling short, and sometimes had the wrong sign.", "Doping only moves the Fermi level in the static crystal's bands, which is crude at 10²¹ per cm³. Phonon drag and polarons are left out, and whether the crystal can be so doped or so heated isn't calculated.", "The remaining notes are on the crystal's structure and ground state.", "r²SCAN+rVV10 puts Cu's and Ag's filled d levels too high, so such a compound's gap is typically 0.6 to 1.1 eV too narrow, and can close.", "With spin–orbit coupling a gap in r²SCAN+rVV10 is usually too narrow, so it needn't be nearer the real one than the gap without."], "caution": "Some of these results are doubtful; see the notes after them.", "structure": {"cell": {"a": 4.562, "c": 19.532}, "sites": [["Ag", "2a", 0, 0, 0], ["In", "4e", 0, 0, 0.3338], ["Sb", "2c", 0, 0.5, 0.25], ["Te", "4f", 0, 0.5, 0.5804]], "relaxed_in": "r²SCAN+rVV10", "starting_structure": "a calculated one, made by putting other elements into a structure from the Materials Project or the Crystallography Open Database and relaxing it with the learned potential PET-OMat"}, "values": {"net_doping_per_cm3": [1e+18, 1e+19, 1e+20, 1e+21], "seebeck_coefficient_microvolt_per_K": {"300 K": [null, 200, 93, 31], "600 K": [-47, 138, 162, 62], "900 K": [-61, 29, 200, 91]}, "seebeck_coefficient_with_scattering_by_density_of_states_microvolt_per_K": {"300 K": [null, null, 39, -9], "600 K": [null, null, null, -1], "900 K": [-39, -60, -116, 3]}, "seebeck_coefficient_by_axis_microvolt_per_K": {"a": {"300 K": [4, 205, 94, 38], "600 K": [-47, 136, 166, 74], "900 K": [-59, 33, 209, 105]}, "c": {"300 K": [null, null, 90, 12], "600 K": [null, 142, 153, 24], "900 K": [-67, 19, 180, 42]}}, "conductivity_over_relaxation_time_1e18_per_ohm_m_s": {"300 K": [null, 0.65, 5.3, 38], "600 K": [0.89, 0.89, 5.0, 36], "900 K": [1.9, 1.7, 4.8, 34]}, "conductivity_over_relaxation_time_by_axis_1e18_per_ohm_m_s": {"a": {"300 K": [0.25, 0.64, 5.4, 42], "600 K": [0.94, 0.93, 5.2, 41], "900 K": [1.9, 1.8, 5.1, 40]}, "c": {"300 K": [null, null, 5.0, 29], "600 K": [0.8, 0.83, 4.6, 25], "900 K": [1.7, 1.5, 4.2, 22]}}, "undoped_seebeck_coefficient_microvolt_per_K": {"300 K": null, "600 K": -67, "900 K": -70}, "undoped_seebeck_coefficient_with_scattering_by_density_of_states_microvolt_per_K": {"300 K": null, "600 K": null, "900 K": -36}, "undoped_seebeck_coefficient_by_axis_microvolt_per_K": {"a": {"300 K": -83, "600 K": -66, "900 K": -68}, "c": {"300 K": null, "600 K": -69, "900 K": -75}}, "undoped_conductivity_over_relaxation_time_1e18_per_ohm_m_s": {"300 K": 0.31, "600 K": 0.96, "900 K": 1.9}, "undoped_conductivity_over_relaxation_time_by_axis_1e18_per_ohm_m_s": {"a": {"300 K": 0.33, "600 K": 1.0, "900 K": 2.0}, "c": {"300 K": null, "600 K": 0.86, "900 K": 1.7}}, "undoped_carriers_of_each_sign_per_cm3": {"300 K": 4.4e+17, "600 K": 2.3e+18, "900 K": 6.8e+18}, "fermi_level_below_the_valence_band_top_eV": {"300 K": [-0.04, 0.02, 0.13, 0.41], "600 K": [-0.11, -0.04, 0.11, 0.39], "900 K": [-0.16, -0.11, 0.06, 0.37]}, "conductivity_mass_in_electron_masses": {"300 K": [null, 0.45, 0.54, 0.75], "600 K": [0.51, 0.52, 0.57, 0.79], "900 K": [0.58, 0.59, 0.62, 0.84]}, "seebeck_mass_in_electron_masses": {"300 K": [null, 0.53, 0.71, 1.0], "600 K": [0.65, 0.67, 0.76, 1.1], "900 K": [0.77, 0.77, 0.83, 1.1]}, "highest_power_factor_over_relaxation_time_1e10_W_per_m_K2_s": {"300 K": null, "600 K": 15, "900 K": 29}, "doping_at_that_power_factor_per_cm3": {"300 K": null, "600 K": 3e+20, "900 K": 6e+20}, "seebeck_coefficient_at_that_power_factor_microvolt_per_K": {"300 K": null, "600 K": 99, "900 K": 112}, "with_a_coefficient_of_at_least_100_microvolt_per_K": {"highest_power_factor_over_relaxation_time_1e10_W_per_m_K2_s": {"600 K": 15}, "doping_at_that_power_factor_per_cm3": {"600 K": 3e+20}, "seebeck_coefficient_at_that_power_factor_microvolt_per_K": {"600 K": 101}}, "gap_of_these_bands_eV": 0.01}, "ground_state": {"method": "r²SCAN+rVV10", "program": "dft", "energy_above_hull_meV_per_atom": 17, "magnetic_order": "none"}, "notes_on_the_results": {"notes": ["The undoped crystal's own electrons and holes change the coefficient by 10 μV/K or more up to 10¹⁹ per cm³ at 300 K, up to 10¹⁹ at 600 K and up to 10²⁰ at 900 K, and the second set's often at heavier doping and lower temperature too. Those values, of which some even have their sign reversed, hang on the gap, and on giving electrons and holes the same relaxation time. r²SCAN usually makes a gap too narrow. HSE06 gives these bands a gap of 0.28 eV.", "The bands have a gap of 0.01 eV, against a gap of 0.14 eV without spin–orbit coupling. A narrow gap or an overlap can change much with the method, and these results with it.", "Within 0.3 eV of their top, the valence bands have maxima at a point near k = (0, 0, 0.1) (2 valleys). Here k is in the reciprocal axes of the conventional cell. Valleys with a barrier of under 15 meV between them count as one. Where two bands cross, the interpolation can make the crossing look like a valley.", "The sums count the calculated bands' states within 1.2 eV of the band edges, with BoltzTraP2's limit on the Fermi function's argument (fd._FD_XMAX) set to 60. For the second set, our script finds the mean squared velocity at each energy in bins of 0.005 meV, on up to eight randomly shifted k-meshes.", "BoltzTraP2 interpolated the bands from 365 k-points that symmetry leaves distinct, and misses further points near the edges by about 1 meV. The crystal's lattice planes lie up to 9.8 Å apart, so each k-point near a band edge was put on a line of 12 across the zone, at right angles to those planes. As a check, the sums were repeated with lines of half as many, and with a Fourier series that is smoother from one line to the next, and on a coarser mesh of the interpolated bands, each time with other random shifts. That changes the given tables of Seebeck coefficients and conductivities by 5% or less, with a coefficient's size taken as at least 86 μV/K and at most 500. Any that it changes by over 5%, or doesn't give, is null, as is an axis's coefficient wherever its conductivity is. So is any mass or power factor that rests on one, or itself changes by over 10%, or whose best doping isn't settled.", "The highest power factor is sought among the dopings of 10¹⁷ to 10²¹ per cm³ that give the coefficient the carriers' own sign, and leave the Fermi level within 0.5 eV of the gap. At 600 K its coefficient is under 100 μV/K in size, so the carriers' own conduction of heat would leave a poor thermoelectric."]}, "run_times": {"this_property": ["r²SCAN single point, 2 runs (6 atoms): 5 s (75 k-points) and 12 s (243 k-points) on 4 vCPUs (Intel Xeon 6975P-C).", "r²SCAN single point with band energies, 3 runs (6 atoms, 100 k-points): from 8 s (bands at 3 k-points) to 18 s (bands at 65 k-points) on 4 vCPUs (Intel Xeon), summing to 43 s.", "r²SCAN+SOC single point with band energies, 3 runs (6 atoms, 100 k-points): from 17 s (bands at 30 k-points) to 26 s (bands at 87 k-points) on 16 vCPUs (AMD EPYC), summing to 66 s.", "r²SCAN+SOC single point with band energies, 2 runs (6 atoms, 100 k-points): 34 s (bands at 12 k-points) and 3.5 min (bands at 215 k-points) on 4 vCPUs.", "BoltzTraP2, band interpolation and Boltzmann transport, 4 runs (6 atoms, 8 bands): from 16 s to 32 s (both of those: 365 irreducible k-points) on 4 vCPUs (AMD EPYC), summing to 86 s.", "BoltzTraP2, band interpolation and search for valleys (6 atoms, 8 bands, 156 irreducible k-points): 8 s on 4 vCPUs (AMD EPYC).", "Together these used 44 vCPU-minutes."]}}